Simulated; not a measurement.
{"formula": "Yb(SeO3)Cl", "space_group": "Pnma", "property": "band gap", "method": {"name": "HSE06, without phonons or spin–orbit coupling", "program": "dft", "known_error": "We have no test on such magnets, and in our tests on 44 magnetic insulators of 3d metals HSE06 missed the measured gap by 0.7 eV on average."}, "notes": ["Whether the gap is direct is judged in the zone of the magnetic cell, which is twice as large as the crystal's primitive cell and folds its bands.", "Spin–orbit coupling, which is left out, splits a partly filled f shell, and may change this gap markedly.", "The remaining notes are on the crystal's structure and ground state.", "r²SCAN binds trivalent Yb too weakly, by about 0.6 eV for each Yb atom beyond its usual error, and divalent YbCl₂ by 0.4, in our tests against measurement. It also puts Yb's filled 4f levels too high, which narrows the gap of a compound of divalent Yb or closes it.", "r²SCAN can choose the wrong magnetic order, or give one to a crystal that really has none."], "caution": "The crystal's structure or ground state is in some doubt; see the notes after the results.", "values": {"band_gap_eV": 4.09, "gap_type": "indirect, but nearly direct", "least_direct_gap_eV": 4.1, "band_gap_with_spin_orbit_eV": null}, "structure": {"cell": {"a": 7.223, "b": 6.862, "c": 8.682}, "sites": [["Yb", "4c", 0.1023, 0.25, 0.0402], ["Se", "4c", 0.2118, 0.25, 0.6355], ["Cl", "4c", 0.4359, 0.25, 0.1849], ["O", "4c", 0.2537, 0.25, 0.8251], ["O", "8d", 0.1386, 0.5723, 0.0707]], "relaxed_in": "r²SCAN", "starting_structure": "a calculated one from the Materials Project"}, "ground_state": {"method": "r²SCAN", "program": "dft", "energy_above_hull_meV_per_atom": 0, "band_gap_eV": 0.74, "band_gap_with_spin_orbit_eV": 0.69, "magnetic_order": "antiferromagnetic", "kind_of_order_is_decided_in_this_method": false}, "notes_on_the_results": {"notes": ["HSE06 with spin–orbit coupling isn't set up here for magnets. The change that the coupling makes in r²SCAN would leave a gap of 4.04 eV, but what it does to this partly filled shell there needn't hold in HSE06.", "The remaining notes are on the crystal's structure and ground state.", "The crystal's relaxation moved far from the starting structure.", "The magnetic order is undecided, since the states that were compared may fill their orbitals differently.", "In its magnetic order, a distortion strains the crystal by up to 0.7% and shifts atoms by up to 0.04 Å, which is averaged out in the structure that is given."]}, "run_times": {"this_property": ["HSE06 single point with band energies (48 atoms, 8 k-points, bands at 5 k-points, spin-polarised): 35 min on 32 vCPUs (AMD EPYC)."]}}